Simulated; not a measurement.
{"formula": "Au4Sn3Bi", "space_group": "Cmmm", "property": "Mössbauer parameters", "of": {"nucleus": "119Sn"}, "method": {"name": "r²SCAN", "program": "dft", "known_error": "In our tests its isomer shifts missed 27 measured ones by 0.12 mm/s on average, and its splittings were typically a quarter off, and too large for tin(II)."}, "notes": ["The parameters are for atoms at rest. Velocities are for the γ ray of 23.87 keV. The splitting has the sign of eQVzz, for the excited level's tabulated quadrupole moment Q of −132 mb (Stone, IAEA, INDC(NDS)-0833, 2021). A site's number counts its element's sites in the structure's order.", "The isomer shift is against CaSnO₃ or SnO₂, from the density at the nucleus by a straight line that is fitted to the measured shifts of 27 sites. How well it ranks similar crystals hasn't been tested.", "Spin–orbit coupling is left out, which can move the gradients at and beside Au, Sn and Bi. In our tests it moved some heavy elements' by next to nothing, and Bi's in Bi₂Se₃ by over half.", "Where the asymmetry is near 1, the signs and Vzz's axis say little."], "values": {"sites": {"Sn1": {"isomer_shift_mm_per_s": 2.26, "quadrupole_splitting_mm_per_s": -0.22, "Vzz_1e21_V_per_m2": 2.38, "asymmetry": 0.87, "Vzz_axis": "along a"}, "Sn2": {"isomer_shift_mm_per_s": 2.47, "quadrupole_splitting_mm_per_s": -0.23, "Vzz_1e21_V_per_m2": 2.74, "asymmetry": 0.22, "Vzz_axis": "at 45° to its shortest bond (to Au)"}}, "mean_isomer_shift_mm_per_s": 2.4}, "structure": {"cell": {"a": 8.017, "b": 11.482, "c": 4.109}, "sites": [["Au", "4g", 0.2625, 0, 0], ["Au", "4j", 0, 0.256, 0.5], ["Sn", "2c", 0.5, 0, 0.5], ["Sn", "4e", 0.25, 0.25, 0], ["Bi", "2d", 0, 0, 0.5]], "relaxed_in": "r²SCAN", "starting_structure": "a calculated one from the Alexandria database"}, "ground_state": {"method": "r²SCAN", "program": "dft", "energy_above_hull_meV_per_atom": 44, "magnetic_order": "none"}, "notes_on_the_results": {"notes": ["At Sn1, a coarser mesh of k-points changes the quadrupole splitting by 0.03 mm/s.", "At Sn2, a coarser mesh of k-points changes the quadrupole splitting by 0.02 mm/s.", "By Löwdin's projections, Sn1's valence shell holds 1.71 s and 2.64 p electrons, of which the p orbital along the axis of Vzz holds 0.86 electrons, and the two across it 0.89 each on average; Sn2's valence shell holds 1.76 s and 2.56 p electrons, of which the p orbital along the axis of Vzz holds 0.83 electrons, and the two across it 0.86 each on average. These counts move charge from anions to cations, so they compare only between sites with like neighbours, and to about 0.03 electron. In our tests an imbalance of under 0.2 electron followed the gradient poorly. In a few test crystals an s electron was worth about +3.6 mm/s of shift, and a p electron −0.4."]}, "run_times": {"this_property": ["r²SCAN single point with electric field gradients, 2 runs (8 atoms): 11 s (960 k-points) and 19 s (2,000 k-points) on 16 vCPUs (AMD EPYC).", "r²SCAN single point (8 atoms, 432 k-points): 26 s on 4 vCPUs (AMD EPYC).", "Together these used 9.7 vCPU-minutes."]}}